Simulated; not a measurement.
{"formula": "Ga3AlO6", "space_group": "R-3", "property": "point defect", "of": {"defect": "Si on Al's site"}, "method": {"name": "r²SCAN supercell at one k-point, searched from several starting structures in PBEsol, corrected for its size, and set against HSE06's band edges, with the energies of the states that are stable or nearly so from a larger supercell of 220 atoms", "program": "VASP 6.6.1, with our DFT code for the band edges and the permittivity, and pydefect 0.10.1 for the correction", "known_error": "Twenty donors' levels were 0.15 eV from measured ones on average, but the seven deeper than 0.1 eV were 0.4 off and the worst 1.4; formation energies were 0.5 eV off for Schottky and Frenkel pairs, nearly all in halides, and a like calculation of neutral oxygen vacancies was 0.8 eV off; those tests had no larger supercell."}, "notes": ["Charges from +1 to −1 were calculated, in a supercell of 80 atoms whose images lie 9.9 Å apart. There, at one mean-value k-point, away from Γ, VASP relaxed twelve defect structures with PBEsol, and then, with r²SCAN, the best at each charge that the defect held. A relaxation stops, often at its first step in the second functional, once it is predicted to gain under 4 meV more in the first or 8 meV in the second, and that gain is counted. One that runs out of steps may have up to 50 meV left. The size correction (after Kumagai and Oba) uses a static permittivity of 11.5 to 16.3 by axis.", "The remaining notes are on the crystal's structure and ground state.", "The gap in r²SCAN is typically 20 to 30% too narrow, by our tests."], "caution": "Some of these results are doubtful; see the notes after them.", "structure": {"cell": {"a": 4.929, "c": 26.675}, "sites": [["Ga", "6c", 0, 0, 0.0737], ["Ga", "6c", 0, 0, 0.1784], ["Ga", "6c", 0, 0, 0.3213], ["Al", "6c", 0, 0, 0.4258], ["O", "18f", 0.001, 0.2994, 0.3759], ["O", "18f", 0.0109, 0.6955, 0.1246]], "relaxed_in": "r²SCAN", "starting_structure": "an ordered model of a disordered alloy, made by putting other elements into a structure from the Materials Project or the Crystallography Open Database and relaxing it with the learned potential PET-OMat"}, "values": {"host_band_gap_eV": 5.28, "stable_charges": [1, 0], "further_charges_may_be_stable": true, "transition_levels": [{"charges": "+1/0", "above_valence_band_eV": 5.25, "below_conduction_band_eV": 0.02, "kind": "shallow donor"}], "formation_energy_with_fermi_level_at_valence_band_top_eV": {"+1": -2.64, "0": 2.61}, "formation_energy_with_fermi_level_in_mid_gap_eV": 0.0, "growth_for_these_energies": {"favours_the_defect": "most", "chemical_potentials_from_elements_at_0_K_eV": {"Si": -2.4, "Al": -3.23}, "in_equilibrium_with": ["the phases into which the crystal would decompose, in its place", "solid Al₂O₃ from the Materials Project", "solid Ga₂O₃ from the Materials Project", "solid GaO from our own calculations", "solid Al₂SiO₅ from the Materials Project"]}}, "ground_state": {"method": "r²SCAN", "program": "our DFT code", "energy_above_hull_meV_per_atom": 21, "magnetic_order": "none"}, "notes_on_the_results": {"notes": ["Aligned by the mean electrostatic potential, HSE06's valence-band top lies 0.82 eV below r²SCAN's, and its conduction-band bottom 0.25 eV above r²SCAN's, whose gap is 4.21 eV with the supercell's settings. Unless it is said below, a deep level stays put while those edges move, so its depth changes by that edge's shift.", "With r²SCAN, VASP also relaxed the states that are stable or nearly so in a larger supercell, of 220 atoms whose images lie 13.0 Å apart, and corrected them likewise. That changed their energies by −0.03 eV at +1. The results include those changes, while the structures and any other state's energy are the first cell's. Counting from the valence-band top, the first cell alone gave (+1/0) shallow, about 0.024 eV from the conduction-band bottom by a hydrogen-like model.", "The level (+1/0) is shallow: no deeper state of its electron was found by a search that began in PBEsol, and a hydrogen-like model with a calculated band mass of 0.3 free-electron masses binds it by roughly 0.024 eV.", "At a charge of +1, it has 6 O at 1.77 to 1.89 Å, where Al had 6 O at 1.87 to 1.98 Å.", "These energies put the crystal 21 meV per atom above its competing phases of other formulas, which is within the functional's error, so it is taken as level with them, which narrows the chemical potentials' range or fixes them.", "At a charge of −1 the extra electrons spread widely from each of the search's usual starting structures that settled in PBEsol, whose conduction band lies too low. So four distorted starting structures were relaxed again at a k-point where that band lies 0.80 eV higher. None gave a settled structure with those electrons localised in the gap. A DX centre isn't ruled out.", "O₂ is taken as no richer than at 1000 K and 1 bar, and all else is at 0 K. With the Fermi level less than 2.64 eV above the valence-band top its energy is below zero, so it would form until it had pushed the Fermi level back.", "Only the nearest neighbours are listed, so longer bonds may be left out. HSE06 often makes so wide a gap too narrow, by a few tenths of an eV or, in the widest, by over 2 eV, so levels may lie further from one edge or both than is given, and one just inside the true gap may be missed. The edges' error also passes into the formation energies of charged states, and of those with a shallow or localised carrier."]}, "run_times": {"this_property": ["Our DFT code, r²SCAN single point (20 atoms, 50 k-points): 4 s on 4 vCPUs (AMD EPYC).", "Our DFT code, HSE06 single point with band energies (20 atoms, 32 k-points, bands at 2 k-points): 32 s on 16 vCPUs (AMD EPYC).", "Our DFT code, r²SCAN single point with band energies (20 atoms, 108 k-points, bands at 4 k-points): 10 s on 4 vCPUs (AMD EPYC).", "Our DFT code, r²SCAN DFPT Γ-point phonons, permittivity and Born charges with their ground state (20 atoms, 50 k-points, further k-points of its own for the field's response): 22 s on 16 vCPUs (AMD EPYC).", "pydefect, finite-size charge corrections, 15 runs: 2 to 3 s each on 4 vCPUs, summing to 34 s.", "Its runs, timed or not, include those on the perfect crystal, and any on an element, but not those behind its hull of competing phases."]}}